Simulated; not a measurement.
{"formula": "Mo3Si", "space_group": "Pm-3n", "property": "the elastic constants, and the bulk, shear and Young's moduli", "method": {"name": "small strains, starting from the crystal as relaxed in vdW-DF3-opt2", "program": "VASP 6.6.1", "run_in": "vdW-DF3-opt2", "as_run": ["VASP strained the relaxed crystal, in vdW-DF3-opt2."], "in_general": "The cell is strained slightly along each independent direction, its atoms are relaxed, and the elastic constants are read from the stresses, in the ground state's own method and magnetic order. The moduli are Hill's means for a dense polycrystal at 0 K. They say how a perfect crystal gives at first, and nothing of when it yields or breaks. Our DFT code, VASP or ABINIT gives the forces and stresses, and our own scripts fit the constants to them. Outside our DFT code they also relax the atoms, and they correct VASP's stress for its cutoff."}, "notes": ["VASP strained the relaxed crystal, in vdW-DF3-opt2."], "structure": {"cell": {"a": 4.886}, "sites": [["Mo", "6c", 0.25, 0, 0.5], ["Si", "2a", 0, 0, 0]], "relaxed_in": "vdW-DF3-opt2", "starting_structure": "a measured one from the Crystallography Open Database"}, "values": {"bulk_modulus_in_GPa": 258, "shear_modulus_in_GPa": 132, "Young's_modulus_in_GPa": 338}, "notes_on_the_results": {"notes": ["Elastic constants in GPa (atoms relaxed under strains of about 2%): C₁₁ = 483, C₁₂ = 146, C₄₄ = 112.", "A polycrystal, by Hill's mean: bulk modulus 258 GPa, shear modulus 132 GPa, Young's modulus 338 GPa, Poisson's ratio 0.28."]}, "run_times": {"this_calculation": ["The learned potential PET-OMat, finite-difference Hessian to precondition DFT's relaxation, 2 runs (8 atoms): 10 s each on 4 vCPUs (AMD EPYC).", "VASP, vdW-DF3-opt2 relaxation in a fixed cell for the elastic constants, 2 runs (8 atoms, 14×14×14 k-mesh, 3 steps): 12 to 13 min each on 16 vCPUs (Intel Xeon).", "Together these used 6.7 vCPU-hours."]}}